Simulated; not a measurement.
{"material": "amorphous Si₇₆C₂₄ at 2.161 g/cm³", "family": "covalent amorphous films", "design": {"base": "Si", "second": "C", "second_percent": 24, "third": null, "third_percent": 0, "fourth": null, "fourth_percent": 0, "packing": 89}, "nominal_atomic_percent": {"C": 24.0, "Si": 76.0}, "method": "One cell of this glass, which learned potentials quenched from the melt and DFT then relaxed. One cell's values scatter about the glass's. Springs hindered gas molecules from forming while it was hot, and where there is Si they also hinder any O from bonding to C or H. The density is an input. So fast a quench leaves far more dangling bonds than a real film has, and the composition may really crystallise or unmix. VASP then calculated the cells in r²SCAN+rVV10 at one k-point, without spin. A cell counts as relaxed if no force is over 0.15 eV/Å. A learned potential proposes how the ions follow a strain or a field, and directions in which it slides are pinned. That can leave one cell's modulus a fifth too high. The moduli are Voigt's averages, an upper bound. Neighbours are counted within 0.4 Å of the sum of their covalent radii but not across four-membered rings, and their means are over the atoms other than hydrogen. The mean bond length averages each kind of bond's median, and leaves out bonds to hydrogen. The formation energy is from the elements' crystals and molecules, whose runs had their own cutoff and k-meshes, with no correction. The electrons' responses are plain r²SCAN's. The spectrum is of independent electrons on a finer mesh, with the empty bands raised by HSE06's shift. The index is at 633 nm, from ε∞ in a finite field, with that spectrum's dispersion. A defect's absorption can pull a cell's index below √ε∞.", "check_against_measurements": {"summary": "Against measurements on deposited films, at their measured densities, this method's mean error, and its root-mean-square error in a change, were: Young's modulus 15% high and 31% (9 cases, and 4 with no value); index 31% high and 76% (10 cases, and 7 with no value); dielectric constant κ 4% low and 23% (13 cases, and 1 with no value). Over amorphous materials of all sorts, they were 1% high and 2% for 50 bond lengths, and 1% high and 13% for 53 coordination numbers. The index did no better than predicting no change. No formation energy or thermal conductivity was compared.", "properties": {"Young's modulus": {"bar": "missed, with an error in a change of 31%, against a bar of 22% and 143% for predicting no change", "least_change_taken_as_resolved": "37%"}, "dielectric constant κ": {"bar": "missed, with an error in a change of 23%, against a bar of 15% and 40% for predicting no change", "least_change_taken_as_resolved": "27%"}, "mean bond length": {"bar": "missed, with an error in a change of 2.7% among films, against a bar of 2% and 22% for predicting no change", "least_change_taken_as_resolved": "4%"}, "mean coordination number": {"bar": "missed, with an error in a change of 13% (15% among films), against a bar of 10% and 69% for predicting no change", "least_change_taken_as_resolved": "17%"}}, "failed": {"refractive index": "an error in a change of 76%, against a bar of 3.5% and 18% for predicting no change"}}, "doubts": ["Its gap in r²SCAN is under 0.25 eV on the spectrum's finer mesh, and defect levels often inflate such a cell's ε∞, which here is 13.2."], "atoms_in_the_cell": {"C": 24, "Si": 76}, "density_g_per_cm3": 2.161, "youngs_modulus_gpa": 103.258, "mean_coordination": 3.88, "mean_bond_length_angstrom": 2.161, "formation_energy_ev_per_atom": 0.358, "pressure_gpa": -3.736, "bulk_modulus_gpa": 55.097, "shear_modulus_gpa": 43.472, "electronic_dielectric_constant": 13.164, "hse06_gap_between_levels_at_gamma_ev": 0.602, "failures": [], "structure_from_the_learned_potential": {"cubic_cell_side_angstrom": 12.302, "positions_angstrom": {"C": [[1.946, 3.659, 9.728], [11.794, 8.659, 6.333], [10.648, 4.307, 4.915], [7.783, 6.685, 8.688], [9.038, 8.713, 6.946], [10.415, 6.102, 7.371], [4.532, 9.863, 9.841], [4.802, 11.707, 7.296], [7.879, 5.265, 5.811], [9.925, 1.081, 7.863], [9.915, 7.275, 4.433], [0.066, 1.249, 9.734], [0.805, 2.907, 0.23], [12.22, 3.459, 7.471], [11.002, 3.804, 10.874], [8.256, 4.902, 3.137], [4.008, 2.383, 7.214], [9.125, 3.783, 8.022], [5.962, 0.068, 10.119], [8.299, 1.98, 10.407], [5.06, 2.985, 9.945], [8.372, 2.185, 5.245], [7.001, 1.32, 7.931], [3.054, 0.566, 9.792]], "Si": [[6.72, 7.529, 11.766], [0.968, 6.312, 11.788], [9.263, 3.576, 9.995], [1.135, 3.437, 6.015], [6.119, 10.247, 7.317], [9.216, 0.515, 9.524], [8.153, 6.572, 4.444], [5.291, 9.549, 11.435], [11.731, 1.699, 7.983], [4.709, 2.656, 11.791], [0.467, 2.867, 10.648], [11.098, 5.726, 10.988], [3.07, 2.494, 3.281], [3.889, 4.648, 0.278], [4.897, 4.804, 9.317], [11.699, 0.931, 3.986], [4.861, 8.566, 8.567], [3.243, 11.71, 6.254], [5.486, 1.179, 6.901], [4.431, 4.27, 7.042], [9.629, 5.099, 1.785], [2.443, 5.432, 6.668], [9.345, 6.806, 0.052], [1.58, 4.441, 3.156], [8.827, 3.986, 4.696], [4.445, 11.662, 9.24], [1.027, 4.696, 8.411], [8.53, 2.161, 7.24], [11.531, 6.487, 8.846], [11.114, 0.205, 10.767], [0.34, 8.799, 4.681], [9.002, 10.697, 4.475], [0.838, 6.733, 3.473], [6.471, 2.162, 4.972], [11.176, 3.273, 0.438], [0.738, 8.698, 7.725], [7.264, 11.803, 8.813], [1.589, 4.501, 0.844], [0.075, 10.521, 10.855], [9.418, 0.695, 4.613], [1.695, 1.46, 1.116], [6.017, 5.608, 0.71], [6.521, 1.811, 9.663], [6.148, 4.554, 5.396], [3.418, 2.347, 9.105], [10.415, 1.068, 0.563], [6.209, 1.4, 0.862], [10.429, 8.917, 3.545], [10.943, 5.851, 3.752], [10.32, 7.518, 6.234], [2.836, 1.799, 5.777], [2.842, 5.158, 10.552], [0.028, 10.115, 0.859], [11.299, 8.919, 9.403], [8.39, 8.372, 8.68], [5.493, 2.478, 2.84], [6.394, 4.705, 2.91], [5.458, 11.875, 11.89], [8.551, 5.519, 7.57], [8.266, 2.041, 0.006], [2.451, 9.603, 5.555], [6.212, 6.744, 9.556], [10.27, 11.999, 6.62], [1.356, 12.168, 9.546], [0.167, 0.273, 6.168], [10.725, 4.358, 6.876], [12.055, 3.273, 4.166], [10.606, 8.563, 1.217], [0.59, 7.815, 1.315], [8.048, 4.454, 12.088], [1.333, 11.027, 7.434], [12.168, 0.043, 1.832], [10.538, 9.788, 7.252], [7.663, 9.196, 5.724], [3.342, 0.73, 11.72], [2.876, 7.824, 7.131]]}}, "structure_relaxed_by_dft": {"cubic_cell_side_angstrom": 12.302, "positions_angstrom": {"C": [[1.938, 3.676, 9.733], [11.819, 8.64, 6.342], [10.676, 4.273, 4.982], [7.754, 6.669, 8.76], [9.04, 8.685, 7.001], [10.39, 6.074, 7.404], [4.315, 9.922, 9.747], [4.806, 11.747, 7.248], [7.884, 5.238, 5.812], [9.922, 1.053, 7.858], [9.955, 7.239, 4.476], [0.035, 1.251, 9.759], [0.792, 2.917, 0.261], [12.223, 3.454, 7.503], [11.003, 3.78, 10.89], [8.351, 4.86, 3.118], [4.008, 2.405, 7.202], [9.12, 3.77, 8.013], [5.925, 0.084, 10.088], [8.287, 1.996, 10.409], [5.058, 3.024, 9.93], [8.379, 2.163, 5.252], [7.0, 1.314, 7.927], [3.021, 0.618, 9.785]], "Si": [[6.448, 7.753, 11.736], [1.034, 6.314, 11.805], [9.242, 3.593, 9.968], [1.113, 3.393, 6.025], [6.064, 10.254, 7.324], [9.179, 0.506, 9.534], [8.206, 6.528, 4.448], [5.0, 9.584, 11.38], [11.735, 1.696, 7.995], [4.703, 2.68, 11.786], [0.456, 2.877, 10.653], [11.199, 5.679, 11.029], [3.113, 2.511, 3.278], [3.91, 4.657, 0.285], [4.898, 4.853, 9.29], [11.707, 0.921, 3.979], [4.765, 8.597, 8.525], [3.233, 11.741, 6.235], [5.485, 1.207, 6.894], [4.451, 4.285, 7.018], [9.92, 4.986, 1.953], [2.432, 5.406, 6.652], [9.541, 6.481, 0.193], [1.582, 4.446, 3.171], [8.856, 3.965, 4.719], [4.399, 11.714, 9.195], [1.016, 4.724, 8.423], [8.529, 2.146, 7.246], [11.489, 6.461, 8.892], [11.074, 0.199, 10.777], [0.339, 8.78, 4.675], [8.986, 10.69, 4.554], [0.905, 6.733, 3.509], [6.463, 2.159, 4.944], [11.163, 3.232, 0.46], [0.85, 8.776, 7.664], [7.227, 11.813, 8.804], [1.625, 4.497, 0.864], [0.045, 10.509, 10.847], [9.392, 0.697, 4.524], [1.686, 1.45, 1.112], [5.998, 5.721, 0.623], [6.508, 1.831, 9.659], [6.151, 4.541, 5.338], [3.396, 2.385, 9.095], [10.371, 1.048, 0.565], [6.228, 1.437, 0.808], [10.448, 8.871, 3.579], [11.035, 5.812, 3.847], [10.349, 7.491, 6.271], [2.854, 1.814, 5.745], [2.878, 5.169, 10.539], [12.237, 10.061, 0.846], [11.375, 8.918, 9.344], [8.616, 8.248, 8.799], [5.537, 2.499, 2.791], [6.487, 4.714, 2.799], [5.419, 11.879, 11.866], [8.514, 5.517, 7.588], [8.279, 2.18, 0.008], [2.43, 9.629, 5.511], [6.135, 6.821, 9.566], [10.272, 11.978, 6.616], [1.332, 12.184, 9.569], [0.162, 0.282, 6.166], [10.705, 4.326, 6.92], [12.067, 3.251, 4.177], [10.579, 8.417, 1.253], [0.59, 7.783, 1.355], [8.005, 4.715, 11.822], [1.369, 11.089, 7.44], [12.126, 0.022, 1.814], [10.553, 9.773, 7.222], [7.648, 9.158, 5.816], [3.343, 0.773, 11.718], [2.901, 7.798, 7.03]]}}, "run_times": ["melt and quenches on learned NEPs in LAMMPS, and an anneal on PET-MAD-S 1.6, 6 runs (100 atoms): 2,053 to 4,016 s each on 4 vCPUs (AMD EPYC, Intel Xeon).", "r²SCAN+rVV10 relaxation in VASP, 6 runs (100 atoms): 324 to 1,252 s each on 16 vCPUs (AMD EPYC, Intel Xeon).", "r²SCAN response to a field in VASP, 2 runs (100 atoms): 2,156 to 3,114 s each on 16 vCPUs (AMD EPYC).", "a step, with no result: 9,570 s on 16 vCPUs (AMD EPYC).", "r²SCAN+rVV10 force constants in VASP, 2 runs (100 atoms): 546 to 787 s each on 16 vCPUs (AMD EPYC).", "r²SCAN+rVV10 elastic constants in VASP, 6 runs (100 atoms): 694 to 1,505 s each on 16 vCPUs (AMD EPYC, Intel Xeon).", "HSE06 levels in VASP, 4 runs (100 atoms): 107 to 153 s each on 16 vCPUs (AMD EPYC).", "r²SCAN optical spectrum in VASP, 4 runs (100 atoms): 352 to 585 s each on 16 vCPUs (AMD EPYC, Intel Xeon).", "r²SCAN response to a field in VASP, with no result, 2 runs: 49 to 107 s each on 16 vCPUs (AMD EPYC, Intel Xeon)."]}